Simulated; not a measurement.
{"property": "adsorption energy", "adsorbate": "AlCl3", "adsorbate_name": "aluminium trichloride", "adsorbate_formula": "AlCl3", "surface": "bare Ru(0001)", "series": ["Adsorption of the methylaluminium chlorides on bare Ru(0001), changing the number of Cl", "Adsorption of compounds of Al on bare Ru(0001), changing the ligands", "Adsorption of the compounds MCl3 on bare Ru(0001), changing the central atom M", "Adsorption of AlCl3 on the close-packed faces of bare metals, changing the metal", "Adsorption of AlCl3 on the metals, nitrides and oxides that meet in selective deposition, changing the surface", "Adsorption of AlCl3 on Ru(0001), changing how the surface is ended"], "definition": "The energy of the slab with one adsorbate, less those of the relaxed clean slab and the free adsorbate, so that a negative one means binding. It has no zero-point, thermal or spin–orbit term.", "method": "Plane-wave PAW DFT, with a dipole correction and Gaussian smearing of 0.2 eV, extrapolated to none. r²SCAN+rVV10 relaxed the slabs at a cutoff of 570 eV with a shifted 2×2 mesh, and their energies are single points with a shifted 3×3 mesh. rev-vdW-DF2 and vdW-DF2 each relaxed the lowest structure and its references again, with no search of its own (so a looser form may be lower in it) and with the slab scaled to its own lattice, at 510 eV (570 for vdW-DF2). The free adsorbate is in a box, at Γ with 0.01 eV of smearing. The DFT code's cutoffs are the middle of a smooth edge, and its single points have its search for lower electronic states. The slab's runs have no spin.", "slab": "The slab was cut from the bulk crystal, with 4 atomic layers. The lowest 2 are held at the bulk's places. Its cell has 64 Ru, and one adsorbate on one side, which is 0.99 per nm².", "search": "The learned potential PET-MAD with D3 and another learned potential proposed poses from 208 starts and 68 further moves. DFT took a few steps in 12 trials, and went on to relax 7. The search was for the whole molecule, and didn't look for its reactions, whose products may lie much lower. Starts were put in contact, so a barrier may lie between the gas and a structure here.", "known_errors": "Against 16 measured energies of NH₃ and small organic molecules on Cu, Ag, Au and Pt, r²SCAN+rVV10 failed our check. It missed them by 0.22 eV on average (31% of their mean), always binding too strongly, and changes between like cases by 0.22 eV (42%). The other methods' errors in the energies were 11% in rev-vdW-DF2, 34% in vdW-DF2 and 55% in RPBE (4 cases). None of those adsorbates had Al or Cl. Against the RPA on its own structures, on Cu, Ru, Mo and TiN, r²SCAN+rVV10 bound molecules more strongly by 0.42 eV on average (44%, in 38 cases), and atoms and radicals by 0.45 eV (12%, in 17). rev-vdW-DF2 did so by 21% and 13%. In 70 random cases, two searches that were at least as thorough as this one differed by over 0.05 eV in five (by up to 1.2 eV, or about 50%), and in a sixth only one of them found a minimum with the molecule whole. So a lower structure is missed in a few per cent or more. In 25 cases, 1.3 to 2 times the area moved the energy by 0.02 eV on average (1%), and 0.19 at most. On ten metallic faces two more held layers moved CO's and O's energies by 0.06 eV on average (2%), and by 0.13 at most.", "notes": ["The energies count from a single molecule, but its vapour can be largely dimers or larger clusters, from which it would bind less strongly."], "adsorption_energy_eV": {"r²SCAN+rVV10": -2.65, "rev-vdW-DF2": -2.34, "vdW-DF2": -1.53}, "agreement": "The 3 functionals agree on the sign. They span 1.12 eV, or 42% of r²SCAN+rVV10's value.", "the_same_from_half_of_Al2Cl6_eV": {"r²SCAN+rVV10": -1.94, "rev-vdW-DF2": -1.71, "vdW-DF2": -1.04}, "lower_product_from_another_start": {"about": "So in r²SCAN+rVV10 the whole adsorbate is at best metastable. The barrier to this wasn't calculated and may be high, and other products may lie lower.", "binding": "It is split into AlCl2 (bonded to the surface's Ru) and Cl (bonded to the surface's Ru). Within the adsorbate 1 Al–Cl bond opened.", "energy_from_the_same_zero_eV": {"r²SCAN+rVV10": -2.96, "rev-vdW-DF2": -2.69, "vdW-DF2": -1.66}}, "log10_of_the_desorption_rate_per_s": {"about": "Only an estimate, which takes the binding energy for the barrier. Its prefactor of 1e16 per second is assumed, and could be off by two or three powers of ten. Each 0.1 eV of error in the energy is about another, and r²SCAN+rVV10 mostly binds too strongly, so the true rate is probably higher, and may lie outside the range. A reaction may come first.", "150 °C": {"r²SCAN+rVV10": -16, "range_over_the_functionals": [-16, -2]}, "300 °C": {"r²SCAN+rVV10": -7, "range_over_the_functionals": [-7, 3]}}, "in_r²SCAN+rVV10": {"geometry": {"about": "A bond here is a distance within 0.4 Å of the sum of two covalent radii, or 0.3 Å with H.", "binding": "Its Al is bonded to 3 Ru of the surface; 2 of its Cl are each bonded to 1 Ru of the surface.", "bonds_to_the_surface": {"adsorbate Al (which had bonds to 3 Cl) to surface Ru": {"ang": [2.49, 2.92, 2.93], "bond_index_ICOBI": [0.52, 0.15, 0.14]}, "adsorbate Cl (which had bonds to 1 Al) to surface Ru": {"ang": [2.46, 2.46], "bond_index_ICOBI": [0.29, 0.29]}}, "height_of_its_lowest_Al_over_the_outermost_Ru_ang": 2.25, "its_most_changed_bonds_free_and_adsorbed_ang": {"Al–Cl": [[2.066, 2.278], [2.066, 2.277], [2.066, 2.107]]}, "angles_free_and_adsorbed_deg": {"at its bonded Al": [[120.0, 120.0, 120.0], [97.1, 107.1, 107.7]]}, "largest_move_in_the_slab_but_for_H_ang": {"Ru": 0.05}, "shortest_distance_to_its_periodic_images_ang": 7.37}, "parts_of_the_energy_eV": {"straining_the_slab": 0.1, "straining_the_adsorbate": 1.8, "joining_the_two_in_those_shapes": -4.55}, "rVV10's_term_within_the_whole_eV": -0.54, "bader_charges_e": {"net_on_the_adsorbate's_atoms": 0.07, "at_its_closest_bonds_before_and_after": {"adsorbate Cl (which had bonds to 1 Al)": [-0.81, -0.7], "adsorbate Al (which had bonds to 3 Cl)": [2.44, 2.29], "surface Ru": [-0.06, -0.65]}}, "dipole_of_the_free_adsorbate_debye": 0.0, "work_function_clean_and_covered_eV": [5.15, 5.65], "d_band_centre_of_the_clean_site_from_the_fermi_level_eV": {"Ru": -1.59}, "vibrations": {"about": "Harmonic and unscaled. The slab is fixed but for atoms bonded to the adsorbate (unless 6.5 or more times as heavy as their partner), so some modes are partly the slab's. The zero-point change is with all of it fixed. The adsorbed list has only modes with over 12% of their kinetic energy on the adsorbate. Modes against the surface are rough, and those under 100 cm⁻¹ aren't listed.", "free_per_cm": [626, 624, 385, 200, 146, 145], "adsorbed_per_cm": [526, 338, 337, 254, 241, 232, 177, 148, 138, 122, 118], "change_of_zero_point_energy_on_adsorption_eV": 0.01}, "other_relaxed_structures": [{"binding": "Its Al is bonded to 3 Ru of the surface; 3 of its Cl are each bonded to 1 Ru of the surface.", "closest_bonds": ["adsorbate Al (which had bonds to 3 Cl) to surface Ru, 2.56 Å", "adsorbate Al (which had bonds to 3 Cl) to surface Ru, 2.56 Å"], "energy_from_the_same_zero_eV": -2.59}, {"binding": "Its Al is bonded to 3 Ru of the surface; 3 of its Cl are each bonded to 1 Ru of the surface.", "closest_bonds": ["adsorbate Al (which had bonds to 3 Cl) to surface Ru, 2.58 Å", "adsorbate Al (which had bonds to 3 Cl) to surface Ru, 2.58 Å"], "energy_from_the_same_zero_eV": -2.55}], "structure": {"about": "In Å, from the slab's nearest atom, with z along the outward normal.", "cell_ang": [[10.788, 0.0, 0.0], [-5.394, 9.343, 0.0], [0.0, 0.0, 27.0]], "adsorbate": ["Al 1.84 0.55 2.21", "Cl -0.29 -0.21 2.44", "Cl 1.38 2.77 2.43", "Cl 2.92 -0.03 3.92"], "nearest_atoms_of_the_slab": ["Ru 0.00 0.00 0.00", "Ru 1.38 2.40 0.00", "Ru 2.76 0.00 -0.04", "Ru 2.75 4.71 -0.04", "Ru -1.32 -2.34 -0.04", "Ru 0.00 4.71 -0.04", "Ru -2.70 0.04 -0.04", "Ru 4.10 2.35 -0.04", "Ru 1.39 -2.33 -0.04", "Ru -1.36 2.38 -0.04"]}}, "as_the_other_functionals_relaxed_it": {"rev-vdW-DF2": {"lattice_longer_by_percent": 0.5, "bond_from_its_Al_to_Ru_ang": 2.49}, "vdW-DF2": {"lattice_longer_by_percent": 3.6, "binding": "Its Al is bonded to 1 Ru of the surface; 2 of its Cl are each bonded to 1 Ru of the surface.", "bond_from_its_Al_to_Ru_ang": 2.55}}, "orbital_levels_from_the_vacuum_eV": {"about": "An empty level within 1.2 eV of the vacuum is left out.", "r²SCAN+rVV10": {"free_adsorbate": {"highest_filled": -8.32, "lowest_empty": -1.8}}}, "runs_below": "They are those on the slab with its adsorbate, and any that ran out of memory. The references' had like inputs, and are left out with their warnings. The first steps were stopped after six on purpose, which the DFT code can call a failure.", "run_times": ["relaxations with a learned potential, and not DFT, 2 runs (68 atoms): 1 to 18 s each on one shared H100.", "anneals by molecular dynamics, and relaxations with a learned potential, and not DFT (68 atoms): 37 s on one shared H100.", "search for poses with the learned potential PET-MAD-S 1.6.0 and D3 (68 atoms): 650 s on 16 vCPUs (AMD EPYC).", "r²SCAN+rVV10 first steps from several poses in the DFT code, 4 runs (68 atoms): 237 to 513 s each on 8 vCPUs (AMD EPYC).", "r²SCAN+rVV10 relaxation, 2 runs (68 atoms): 57 to 121 s each on 8 vCPUs (AMD EPYC).", "r²SCAN+rVV10 forces at displaced structures, for vibrations, in the DFT code (68 atoms): 2,032 s on 8 vCPUs (AMD EPYC).", "r²SCAN+rVV10 single point, 5 runs (68 atoms): 226 to 481 s each on 8 vCPUs (AMD EPYC).", "rev-vdW-DF2 relaxation, 2 runs (68 atoms): 84 to 97 s each on 8 vCPUs (AMD EPYC).", "rev-vdW-DF2 single point, 2 runs (68 atoms): 60 to 77 s each on 8 vCPUs (AMD EPYC).", "vdW-DF2 relaxation, 2 runs (68 atoms): 113 to 139 s each on 8 vCPUs (AMD EPYC).", "vdW-DF2 single point, 2 runs (68 atoms): 74 to 75 s each on 8 vCPUs (AMD EPYC)."]}